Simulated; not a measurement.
{"formula": "SrNb(PO4)2", "space_group": "C2/m", "property": "band gap", "method": {"name": "HSE06, without phonons or spin–orbit coupling", "program": "dft", "known_error": "In our one test on a magnet of a 4d or 5d metal HSE06's gap was about 2 eV wider than the measured one, and in 44 magnetic insulators of 3d metals it missed by 0.7 eV on average."}, "notes": ["Whether the gap is direct is judged in the zone of the magnetic cell, which is twice as large as the crystal's primitive cell and folds its bands.", "An atomic sphere holds only a third to three quarters of a 4d or 5d ion's spin.", "The remaining notes are on the crystal's structure and ground state.", "r²SCAN can choose the wrong magnetic order, or give one to a crystal that really has none."], "values": {"band_gap_eV": 2.32, "gap_type": "indirect", "least_direct_gap_eV": 2.41, "sizes_of_the_largest_moments_within_atomic_spheres_μB": {"Nb": 0.47}}, "structure": {"cell": {"a": 8.212, "b": 5.306, "c": 7.539, "beta": 93.9}, "sites": [["Sr", "2a", 0, 0, 0], ["Nb", "2c", 0, 0, 0.5], ["P", "4i", 0.3657, 0, 0.7266], ["O", "4i", 0.2338, 0, 0.5688], ["O", "4i", 0.2976, 0, 0.9067], ["O", "8j", 0.0306, 0.2596, 0.2952]], "relaxed_in": "r²SCAN", "starting_structure": "a calculated one from the Alexandria database"}, "ground_state": {"method": "r²SCAN", "program": "dft", "energy_above_hull_meV_per_atom": 33, "band_gap_eV": 0.95, "magnetic_order": "antiferromagnetic"}, "run_times": {"this_property": ["HSE06 single point with band energies (24 atoms, 32 k-points, bands at 1 k-point, spin-polarised): 75 s on 16 vCPUs (AMD EPYC)."]}}